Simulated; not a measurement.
{"material": "amorphous Sb₅₉Si₈Te₂₈Se₅", "family": "infrared chalcogenide glasses", "design": {"base": "Sb", "second": "Te", "second_percent": 28, "third": "Se", "third_percent": 5, "fourth": "Si", "fourth_percent": 8}, "nominal_atomic_percent": {"Sb": 59.0, "Se": 5.0, "Si": 8.0, "Te": 28.0}, "method": "One cell of this glass, which learned potentials quenched from the melt and DFT then relaxed. One cell's values scatter about the glass's. The melts were cooled under a load, which was chosen to bring six trial glasses near their measured densities. So fast a quench leaves more disorder than a real glass has, and the composition may really crystallise or unmix. VASP then calculated the cells in r²SCAN+rVV10 at one k-point, without spin. A cell counts as relaxed if no force is over 0.15 eV/Å. A learned potential proposes how the ions follow a strain or a field, and directions in which it slides are pinned. That can leave one cell's modulus a fifth too high. The moduli are Voigt's averages, an upper bound. Neighbours are counted within 0.4 Å of the sum of their covalent radii but not across four-membered rings, and their means are over the atoms. The mean bond length averages each kind of bond's median. The formation energy is from the elements' crystals and molecules, whose runs had their own cutoff and k-meshes, with no correction. The electrons' responses are plain r²SCAN's. The spectrum is of independent electrons on a finer mesh, with the empty bands raised by HSE06's shift. Tauc's line is fitted where α is 100,000 to 400,000 per cm. The index is at 1550 nm, from that spectrum alone. The index leaves out the defects' absorption, below the Tauc gap or under 0.25 eV in r²SCAN. A nearly gapless cell's index can be a fifth from the others'.", "check_against_measurements": {"summary": "Against measurements on chalcogenide films and glasses, this method's mean error, and its root-mean-square error in a change, were: density 3% low and 4% (32 cases, and 1 with no value); Young's modulus 14% low and 20% (32 cases); index 7% high and 11% (18 cases); dielectric constant κ 4% high and 24% (8 cases, and 2 with no value); Tauc gap 22% low and 29% (27 cases). Over amorphous materials of all sorts, they were 1% high and 2% for 50 bond lengths, and 1% high and 13% for 53 coordination numbers. Between like materials the Tauc gap did no better than predicting no change. There were too few cases to judge dielectric constant κ. No formation energy or thermal conductivity was compared.", "properties": {"density": {"bar": "met", "least_change_taken_as_resolved": "10%"}, "Young's modulus": {"bar": "missed, with an error in a change of 20%, against a bar of 13% and 44% for predicting no change", "least_change_taken_as_resolved": "22%"}, "refractive index": {"bar": "missed, with an error in a change of 11%, against a bar of 3.5% and 22% for predicting no change", "least_change_taken_as_resolved": "13%"}, "mean bond length": {"bar": "missed, with an error in a change of 2.7% among films, against a bar of 2% and 22% for predicting no change", "least_change_taken_as_resolved": "4%"}, "mean coordination number": {"bar": "missed, with an error in a change of 13% (15% among films), against a bar of 10% and 69% for predicting no change", "least_change_taken_as_resolved": "17%"}}, "failed": {"Tauc gap, between like materials": "an error in a change of 29%, against a bar of 9% and 24% for predicting no change"}}, "atoms_in_the_cell": {"Sb": 60, "Se": 5, "Si": 8, "Te": 28}, "density_g_per_cm3": 5.691, "youngs_modulus_gpa": 23.285, "mean_coordination": 2.851, "mean_bond_length_angstrom": 2.819, "formation_energy_ev_per_atom": 0.046, "refractive_index": 5.32, "tauc_gap_ev": 0.424, "bulk_modulus_gpa": 20.287, "shear_modulus_gpa": 8.896, "hse06_gap_between_levels_at_gamma_ev": 0.766, "failures": ["It gave no response to a field. Its Born charges missed their sum rule by over 0.1 e an atom, as a stalled run's can, and it is left out."], "structure_from_the_learned_potential": {"cubic_cell_side_angstrom": 14.775, "positions_angstrom": {"Sb": [[0.405, 1.238, 4.867], [5.197, 9.646, 3.388], [6.086, 2.356, 6.623], [14.009, 5.92, 11.028], [10.792, 12.027, 8.027], [5.489, 6.133, 4.294], [5.704, 1.006, 11.985], [2.591, 2.997, 4.186], [1.379, 14.771, 0.744], [1.192, 12.466, 6.504], [3.103, 9.259, 5.332], [12.306, 2.371, 14.334], [13.038, 3.173, 5.121], [9.675, 3.187, 6.855], [14.128, 13.445, 8.453], [10.441, 12.21, 5.126], [5.309, 12.29, 10.673], [5.877, 3.292, 3.923], [3.11, 5.359, 13.172], [11.596, 13.513, 14.437], [0.672, 12.72, 11.423], [8.343, 10.615, 0.115], [10.104, 0.017, 8.6], [1.495, 0.432, 7.45], [12.524, 0.657, 7.145], [6.863, 3.278, 14.145], [11.464, 4.762, 8.369], [13.716, 4.946, 2.874], [8.511, 5.751, 13.989], [13.632, 10.617, 12.322], [8.414, 3.558, 2.513], [5.479, 0.576, 2.062], [7.352, 10.508, 5.87], [7.367, 4.654, 7.865], [14.459, 12.974, 4.071], [9.682, 5.057, 4.648], [11.949, 6.855, 4.154], [3.525, 8.334, 10.886], [3.909, 0.908, 14.42], [1.127, 9.289, 1.539], [1.4, 5.649, 4.466], [7.749, 6.797, 5.886], [0.318, 4.386, 13.317], [11.457, 8.128, 1.089], [12.798, 6.963, 6.978], [4.85, 10.462, 7.315], [4.187, 3.652, 0.466], [7.107, 6.577, 1.606], [14.409, 0.077, 13.142], [9.508, 6.029, 10.001], [13.544, 3.301, 9.875], [3.627, 6.618, 6.432], [10.378, 8.799, 9.794], [10.13, 12.2, 1.717], [11.277, 2.905, 11.664], [3.772, 11.736, 1.995], [3.262, 14.131, 3.587], [11.052, 12.034, 12.022], [9.069, 0.697, 2.451], [6.482, 12.638, 2.06]], "Se": [[2.395, 10.343, 9.516], [7.608, 2.693, 10.397], [4.761, 13.632, 5.673], [1.41, 8.476, 12.537], [13.499, 9.492, 9.749]], "Si": [[12.127, 10.552, 1.803], [6.374, 4.089, 11.691], [0.718, 8.914, 8.901], [12.269, 14.056, 4.963], [6.68, 12.783, 4.724], [4.915, 7.982, 1.423], [8.222, 11.544, 8.143], [2.43, 9.777, 14.077]], "Te": [[11.836, 14.713, 10.884], [7.79, 9.974, 10.095], [0.794, 2.631, 1.517], [4.014, 3.831, 10.876], [11.242, 4.535, 0.982], [6.914, 13.308, 12.799], [14.075, 11.595, 0.546], [14.106, 7.417, 0.297], [2.715, 12.177, 13.334], [8.501, 8.915, 2.415], [12.898, 10.363, 4.188], [11.255, 5.821, 12.272], [1.108, 2.074, 11.813], [4.928, 9.304, 14.034], [9.723, 0.927, 14.234], [8.493, 14.491, 5.35], [0.301, 8.985, 6.46], [2.751, 6.703, 1.521], [6.784, 6.586, 11.844], [10.427, 8.747, 7.009], [5.542, 7.87, 8.316], [3.461, 3.206, 7.033], [11.875, 0.905, 3.027], [6.859, 13.594, 8.678], [10.31, 9.206, 13.367], [3.655, 14.585, 10.363], [1.772, 6.592, 9.374], [0.084, 4.68, 6.812]]}}, "structure_relaxed_by_dft": {"cubic_cell_side_angstrom": 14.97, "positions_angstrom": {"Sb": [[0.544, 1.247, 4.807], [5.271, 9.757, 3.329], [6.077, 2.598, 7.115], [14.209, 5.959, 11.228], [10.926, 12.211, 8.176], [5.509, 6.057, 4.362], [5.903, 0.887, 12.244], [2.684, 3.115, 4.242], [1.433, 14.963, 0.734], [1.038, 12.529, 6.585], [3.128, 9.515, 5.189], [12.109, 2.381, 14.649], [13.272, 3.143, 5.167], [9.567, 3.177, 7.27], [14.49, 13.893, 8.568], [10.605, 12.403, 5.287], [5.383, 12.413, 10.749], [6.035, 3.219, 4.339], [3.19, 5.456, 13.248], [11.67, 13.643, 14.656], [0.726, 12.925, 11.636], [8.494, 10.61, 0.321], [10.326, 0.035, 8.792], [1.72, 0.341, 7.348], [12.71, 0.763, 7.298], [7.01, 3.37, 14.241], [11.605, 4.775, 8.47], [13.882, 4.996, 2.946], [8.576, 5.903, 14.137], [13.821, 10.819, 12.508], [8.523, 3.567, 2.798], [5.457, 0.661, 2.013], [7.465, 10.694, 5.846], [7.424, 4.981, 8.127], [14.582, 13.175, 4.176], [9.803, 4.959, 4.967], [12.03, 6.806, 4.29], [3.523, 8.516, 10.834], [3.916, 1.058, 14.533], [1.152, 9.354, 1.387], [1.314, 5.708, 4.538], [7.813, 6.868, 5.885], [0.462, 4.426, 13.523], [11.77, 8.242, 1.086], [12.966, 7.097, 7.06], [4.907, 10.656, 7.209], [4.333, 3.821, 0.392], [7.105, 6.551, 1.663], [14.621, 0.062, 13.36], [9.692, 6.005, 10.238], [13.582, 3.34, 10.103], [3.595, 6.874, 6.419], [10.476, 8.806, 9.886], [10.329, 12.257, 1.764], [11.309, 3.036, 11.914], [4.155, 11.939, 1.839], [3.35, 14.223, 3.457], [11.24, 12.297, 12.102], [9.189, 0.686, 2.724], [6.785, 13.036, 2.071]], "Se": [[2.382, 10.481, 9.442], [7.707, 2.804, 10.453], [4.83, 13.874, 5.626], [1.485, 8.674, 12.581], [13.667, 9.641, 9.967]], "Si": [[12.403, 10.704, 1.804], [6.471, 4.137, 11.787], [0.637, 9.063, 8.989], [12.417, 14.274, 5.127], [6.803, 13.056, 4.768], [4.889, 8.002, 1.426], [8.354, 11.635, 8.176], [2.533, 9.915, 14.15]], "Te": [[12.097, 14.924, 11.09], [7.899, 10.021, 10.109], [0.719, 2.574, 1.478], [4.084, 3.792, 11.039], [11.059, 4.588, 1.0], [7.045, 13.32, 12.878], [14.345, 11.782, 0.576], [14.312, 7.61, 0.044], [2.872, 12.325, 13.418], [8.654, 8.778, 2.549], [13.106, 10.549, 4.23], [11.477, 5.897, 12.517], [1.189, 2.065, 12.103], [5.004, 9.283, 14.199], [9.692, 0.771, 14.515], [8.666, 14.704, 5.551], [0.094, 9.126, 6.555], [2.692, 6.739, 1.454], [6.794, 6.649, 11.922], [10.541, 8.832, 7.093], [5.55, 8.069, 8.265], [3.369, 3.432, 7.109], [12.004, 0.834, 3.059], [6.947, 13.674, 8.733], [10.446, 9.269, 13.702], [3.861, 14.824, 10.556], [1.757, 6.729, 9.437], [0.012, 4.71, 6.891]]}}, "run_times": ["melt and quench on a learned NEP in LAMMPS, and an anneal on PET-MAD-S 1.6, 6 runs (99 to 101 atoms): 1,086 to 1,362 s each on 4 vCPUs (AMD EPYC).", "r²SCAN+rVV10 relaxation in VASP, 6 runs (99 to 101 atoms): 701 to 1,538 s each on 16 vCPUs (AMD EPYC, Intel Xeon).", "r²SCAN response to a field in VASP, with no result, 2 runs: 64 to 138 s each on 16 vCPUs (AMD EPYC, Intel Xeon).", "r²SCAN+rVV10 elastic constants in VASP, 6 runs (99 to 101 atoms): 899 to 1,795 s each on 16 vCPUs (AMD EPYC, Intel Xeon).", "HSE06 levels in VASP, 4 runs (99 to 101 atoms): 141 to 233 s each on 16 vCPUs (AMD EPYC, Intel Xeon).", "r²SCAN optical spectrum in VASP, 4 runs (99 to 101 atoms): 656 to 1,060 s each on 16 vCPUs (AMD EPYC, Intel Xeon).", "r²SCAN response to a field in VASP, 2 runs (99 to 101 atoms): 4,231 to 22,756 s each on 16 vCPUs (AMD EPYC, Intel Xeon)."]}